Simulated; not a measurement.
{"formula": "Hf6NbRh5", "space_group": "Immm", "property": "orbital make-up of the electronic states", "method": {"name": "r²SCAN, with Löwdin's projections of the states", "program": "our DFT code", "known_error": "In our tests on 61 crystals, our DFT code and VASP agreed within 0.05 eV on a centre and 1 point on a share nine times in ten, but another choice of orbitals often changes a share by 10 to 60% of itself, and typically moves a centre by 0.1 eV, or by 0.3 for an early metal's d and 0.7 for a metal's p."}, "notes": ["Our DFT code projects the states on free atoms' orbitals, made orthogonal by Löwdin's method, and our own script averages over energy, so counts and shares are approximate.", "A shell's centre is the mean energy of the middle 80% of its filled states, over all its element's atoms, and its marks are the means around their 10% and 90% points. Its count includes its share of the bonds, so a formally empty shell has one too.", "Energies are from the Fermi level, and states are counted down to −12 eV, or −17 for Hf 5d and Nb 4d. A shell may have gaps between its marks, so its centre is a mean and needn't be a level. Weight in a distant band can pull a mark far out, and the centre too.", "Densities of states are of both spins, and are converged to about 5%, except beside narrow peaks and in dips. Those at the Fermi level are averaged over about 0.1 eV, so beside a steep edge they take in its tail.", "The rest of the states lies in shells that aren't named, such as most elements' outer s, or in no orbital, as between the atoms. Most metals' empty p shells aren't projected on, so their neighbours' counts and shares take in part of that weight.", "These states are calculated without spin–orbit coupling, which would split Hf 5d."], "values": {"filled_shells": {"Hf 5d": {"electrons_per_atom": 2.9, "centre_eV": -2.89, "lower_mark_eV": -4.9, "upper_mark_eV": -0.6}, "Nb 4d": {"electrons_per_atom": 4.7, "centre_eV": -1.51, "lower_mark_eV": -4.1, "upper_mark_eV": -0.5}, "Rh 4d": {"electrons_per_atom": 8.3, "centre_eV": -3.4, "lower_mark_eV": -4.7, "upper_mark_eV": -1.8}}, "states_at_the_fermi_level_per_eV_per_atom": 0.64, "mean_states_per_eV_per_atom_in_ranges_from_the_fermi_level": {"−1.5 to 0 eV": 0.64, "−0.3 to 0 eV": 0.49, "0 to 0.3 eV": 0.77, "0 to 1.5 eV": 0.96}, "shares_at_the_fermi_level_percent": {"Hf 5d": 44, "Rh 4d": 36, "Nb 4d": 7, "the rest": 13}, "states_at_the_fermi_level_per_eV_per_atom_of_its_element": {"Hf 5d": 0.56, "Nb 4d": 0.51, "Rh 4d": 0.56}}, "structure": {"cell": {"a": 4.578, "b": 6.665, "c": 13.72}, "sites": [["Hf", "4g", 0, 0.2507, 0], ["Hf", "8l", 0, 0.2497, 0.3327], ["Nb", "2b", 0, 0.5, 0.5], ["Rh", "2c", 0.5, 0.5, 0], ["Rh", "4i", 0, 0, 0.1697], ["Rh", "4j", 0.5, 0, 0.3322]], "relaxed_in": "r²SCAN", "starting_structure": "a calculated one from the Alexandria database"}, "ground_state": {"method": "r²SCAN", "program": "our DFT code", "energy_above_hull_meV_per_atom": 30, "magnetic_order": "none"}, "notes_on_the_results": {"notes": ["Within 1.5 eV of the Fermi level the density of states, per eV and atom and averaged over about 0.1 eV, is highest (1.34) at +1.45 eV. Within 1.5 eV of the Fermi level it is lowest (0.41) at −0.25 eV."]}, "run_times": {"this_property": ["Our DFT code, r²SCAN single point with density of states (12 atoms, 8×8×8 k-mesh, 15×15×15 k-mesh for the density of states): 97 s on 16 vCPUs (AMD EPYC)."]}}